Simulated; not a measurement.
{"formula": "Cu3Mg(OH)6Cl2", "space_group": "P-3m1", "property": "sound speeds, the Debye temperature, and rough estimates of the thermal conductivity", "method": {"name": "Christoffel's equation for sound, starting from the crystal as relaxed in MS2", "program": "VASP 6.6.1", "run_in": "MS2", "by_quantity": ["Debye temperature, longitudinal speed of sound, transverse speed of sound: MS2, from the elastic constants"], "in_general": "The elastic constants, from strained cells in the ground state's own method, give the speeds and the Debye temperature. Cahill's model gives the conductivity of a glass, and Slack's formula a rough one for the crystal, with no scattering calculated and the anharmonicity guessed from Poisson's ratio. In our test on 51 measured crystals, with r²SCAN's elastic constants, Slack's was typically off by a factor of 2.6, either way. The ground state's own program gives the stresses. Our own scripts fit the elastic constants to them, and apply the published formulas.", "caveats": ["MS2 has no long-range dispersion forces, so any speed that rests on contacts between neutral layers, chains or molecules is unsure."]}, "notes": ["MS2 has no long-range dispersion forces, so any speed that rests on contacts between neutral layers, chains or molecules is unsure."], "values": {"longitudinal_sound_speed_of_a_polycrystal_in_km/s": 5.01, "shear_sound_speed_of_a_polycrystal_in_km/s": 2.86, "Debye_mean_of_the_sound_speeds_in_km/s": 3.14, "highest_sound_speed_in_any_direction_in_km/s": 5.7, "lowest_sound_speed_in_any_direction_in_km/s": 2.43, "acoustic_impedance_of_a_polycrystal_in_MRayl": 16.6, "Debye_temperature_from_the_elastic_constants_in_K": 422, "least_lattice_thermal_conductivity_at_300_K_by_Cahill's_model_in_W/(m_K)": 1.08, "lattice_thermal_conductivity_at_300_K_by_Slack's_formula_in_W/(m_K)": 2.3}, "structure": {"cell": {"a": 6.231, "c": 5.796}, "sites": [["Cu", "3e", 0.5, 0, 0], ["Mg", "1a", 0, 0, 0], ["O", "6i", 0.1752, 0.8248, 0.1553], ["H", "6i", 0.1994, 0.8006, 0.3169], ["Cl", "2d", "1/3", "2/3", 0.6266]], "relaxed_in": "MS2", "starting_structure": "a measured one from the Crystallography Open Database"}, "notes_on_the_results": {"notes": ["Sound, from the elastic constants by VASP's MS2: in a polycrystal 5.01 km/s lengthwise and 2.86 in shear, from a bulk modulus of 46.9 GPa, a shear modulus of 27.1 GPa and a density of 3.30 g/cm³. Its acoustic impedance is 16.6 MRayl.", "The three waves' speeds in km/s are 5.70, 3.31 and 2.43 along a; 4.42, 2.43 and 2.43 along c. Over all directions they range from 2.43 to 5.70.", "Debye temperature: 422 K, from a mean speed of 3.14 km/s, which is over the single crystal's directions and weights the slowest waves most.", "Cahill's model gives 1.08 W/(m K) at 300 K for the conductivity that its lattice would have as a glass, which is roughly the least that it could have.", "Slack's formula gives 2.3 W/(m K) at 300 K, for 18 atoms in the primitive cell and a Grüneisen parameter of 1.54, which is only guessed from Poisson's ratio, 0.26. No scattering of phonons was calculated."]}, "run_times": {"this_calculation": ["The learned potential PET-OMat, finite-difference Hessian to precondition DFT's relaxation, 5 runs (18 atoms): 9 to 10 s each on 4 vCPUs (AMD EPYC), summing to 49 s.", "VASP, MS2 relaxation in a fixed cell for the elastic constants, 5 runs (18 atoms, 5×5×5 k-mesh, spin-polarised): from 5.2 min (1 step) to 27 min (4 steps) on 16 vCPUs (AMD EPYC), summing to 84 min.", "Together these used 22 vCPU-hours."]}}